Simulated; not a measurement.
{"formula": "NaSr3IrO6", "space_group": "R-3c", "property": "band gap", "method": {"name": "HSE06, without phonons or spin–orbit coupling", "program": "dft", "known_error": "In our one test on a magnet of a 4d or 5d metal HSE06's gap was about 2 eV wider than the measured one, and in 44 magnetic insulators of 3d metals it missed by 0.7 eV on average."}, "notes": ["Whether the gap is direct is judged in the zone of the magnetic cell, which is 4 times as large as the crystal's primitive cell and folds its bands.", "Spin–orbit coupling, which is left out, may change this gap.", "An atomic sphere holds only a third to three quarters of a 4d or 5d ion's spin.", "The remaining notes are on the crystal's structure and ground state.", "The magnetic orders were compared without spin–orbit coupling, which is strong on Ir, and can change which is lowest.", "r²SCAN can choose the wrong magnetic order, or give one to a crystal that really has none."], "caution": "Some of these results are doubtful; see the notes after them.", "values": {"band_gap_eV": 1.36, "gap_type": "indirect", "least_direct_gap_eV": 1.41, "band_gap_with_spin_orbit_eV": null, "sizes_of_the_largest_moments_within_atomic_spheres_μB": {"Ir": 0.9, "O": 0.18}}, "structure": {"cell": {"a": 9.638, "c": 11.53}, "sites": [["Na", "6a", 0, 0, 0.25], ["Sr", "18e", 0.3581, 0, 0.25], ["Ir", "6b", 0, 0, 0], ["O", "36f", 0.0228, 0.1783, 0.3998]], "relaxed_in": "r²SCAN", "starting_structure": "a measured one from the Crystallography Open Database"}, "ground_state": {"method": "r²SCAN", "program": "dft", "energy_above_hull_meV_per_atom": 0, "band_gap_eV": 0.16, "band_gap_with_spin_orbit_eV": 0.2, "magnetic_order": "antiferromagnetic", "kind_of_order_is_decided_in_this_method": false}, "notes_on_the_results": {"notes": ["HSE06 can hold up moments and open a false gap in a compound of a 4d or 5d metal that is really a metal, as many ruthenates and molybdates are.", "HSE06 with spin–orbit coupling isn't set up here for magnets. The change that the coupling makes in r²SCAN would leave a gap of 1.39 eV, but what it does to this partly filled shell there needn't hold in HSE06.", "The remaining notes are on the crystal's structure and ground state.", "In its magnetic order, a distortion strains the crystal by up to 1.0% and shifts atoms by up to 0.05 Å, which is averaged out in the structure that is given.", "The ground state's band edges weren't searched for again with spin–orbit coupling, so its gap with that may be too wide.", "By the formula's charges, its Ir has four 5d electrons, and in an octahedron spin–orbit coupling usually leaves such an ion with no moment (J = 0). So the real crystal may well have no moments on Ir, and no order of them. In our tests K₂OsBr₆ and Ba₂YIrO₆ kept their moments even with the coupling, though both are really non-magnetic (Warzanowski et al., doi:10.1103/PhysRevB.108.125120, 2023; and Hammerath et al., arXiv:1707.06027, 2017)."]}, "run_times": {"this_property": ["HSE06 single point with band energies, 2 runs (88 atoms, 4 k-points, spin-polarised): 3.2 min (bands at 3 k-points) and 5.0 min (bands at 5 k-points) on 32 vCPUs (AMD EPYC)."]}}